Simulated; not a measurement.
{"formula": "Sr4Y2Cu4Fe2O15", "space_group": "Fmmm", "property": "magnetic ground state among collinear orders", "method": {"name": "r²SCAN+U (U = 2.5 eV on Fe)", "program": "dft", "known_error": "On oxides and halides with a U in our tests, it told rightly whether a magnet has a net moment or is an antiferromagnet in 158 of 184, missed measured ordered moments by 0.3 μB on average, and gave an order to 10 of 11 that really have none. Its competing phases and elements may have used any of our builds. Put on one zero, their energies agreed within 0.13 meV per atom in nine of ten, but about one magnetic run in fifty ended in another state."}, "notes": ["The moments are spins alone, and a site's is that within a sphere whose radius is about 0.4 of its atom's shortest bond.", "A label such as O6 counts that element's sites, in the structure's order.", "r²SCAN binds monovalent Cu in oxides too weakly against divalent Cu and the metal, by about 0.1 eV for each Cu atom in our test against measurement. So it makes Cu₂O unstable against CuO and Cu, though the real one is stable."], "caution": "Some of these results are doubtful; see the notes after them.", "values": {"magnetic_order": "antiferromagnetic", "kind_of_order_is_decided_in_this_method": true, "net_moment_μB_per_formula_unit": 0.0, "site_moments_μB": {"Cu": [0.53, -0.53], "Fe": [3.26, -3.26], "O6": [0.04, -0.04]}, "list_of_orders": [{"order": "spins opposed in all of the Fe–Fe pairs at 3.72 Å, none at 3.85 Å and none at 11.21 Å (0.1 μB on Cu)", "energy_meV_per_magnetic_atom": -50}, {"order": "spins opposed in all of the Fe–Fe pairs at 3.72 Å, none at 3.85 Å and all at 11.21 Å (0.1 μB on Cu)", "energy_meV_per_magnetic_atom": -50}, {"order": "spins opposed in all of the Fe–Fe pairs at 3.72 Å, all at 3.85 Å and none at 11.21 Å", "energy_meV_per_magnetic_atom": -47}, {"order": "the ground state's order (spins opposed in all of the Fe–Fe pairs at 3.72 Å, all at 3.85 Å and all at 11.21 Å)", "energy_meV_per_magnetic_atom": -46}, {"order": "parallel spins (0.1 μB on Cu)", "energy_meV_per_magnetic_atom": 0}]}, "structure": {"cell": {"a": 7.649, "b": 7.688, "c": 22.332}, "sites": [["Sr", "16m", 0, 0.2416, 0.0916], ["Y", "8c", 0, 0.25, 0.25], ["Cu", "16n", 0.2475, 0, 0.3239], ["Fe", "8g", 0.2423, 0, 0], ["O", "4a", 0, 0, 0], ["O", "8e", 0.25, 0.25, 0], ["O", "8i", 0, 0, 0.1801], ["O", "8i", 0, 0, 0.3089], ["O", "16j", 0.25, 0.25, 0.1855], ["O", "16n", 0.2161, 0, 0.4192]], "relaxed_in": "r²SCAN+U (U = 2.5 eV on Fe)", "starting_structure": "a calculated one from the Materials Project"}, "ground_state": {"method": "r²SCAN+U", "program": "dft", "energy_above_hull_meV_per_atom": 43}, "notes_on_the_results": {"notes": ["By their coarse meshes of k-points, the list's energies can be several meV off.", "Spins are opposed in all of the Cu–Cu pairs at 3.30 Å and in all of the Fe–Fe pairs at 3.71 Å. The pairs that O bridges at over 140° are Fe–O–Fe at 3.71 Å (180°) and 3.85 Å (180°), all opposed; Cu–O–Cu at 3.79 to 3.86 Å (160 to 175°), all opposed; and Cu–O–Fe at 3.93 Å (164°), all opposed.", "This is the lowest state found from 27 collinear starts. The list's distances and energies, per Cu or Fe atom, are from rougher runs with fewer k-points, on the structure relaxed from parallel spins. With the two compared states relaxed and with the full k-points, this state lies 26 meV per Cu or Fe atom below the state whose large Fe spins are parallel. The order that is lowest in the list ends 1.7 meV per Cu or Fe atom above this one. The list leaves out further states, from −37 up.", "The electrons with a U may settle in several states, and this is the lowest that a search found in this cell.", "The crystal comes out as a metal with its U, which suits insulators: a U favours moments, and an order of charges or orbitals that would open a gap can be missed."]}}